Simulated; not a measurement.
{"formula": "BiB2O4(OH)", "space_group": "P3_1", "property": "band gap under pressure", "method": {"name": "r²SCAN, from cells of slightly less and more volume with the shape and atoms relaxed, at 0 K", "program": "dft", "known_error": "In our tests of r²SCAN on nine mostly stiff crystals without moments, the gap's dE/d ln V was on average 1.0 eV from the measured one and its dE/dP 7 meV per GPa, though a soft crystal's error per GPa can be many times that."}, "notes": ["The slopes leave out spin–orbit coupling, which can change them.", "The remaining notes are on the crystal's structure and ground state.", "With spin–orbit coupling a gap in r²SCAN is usually too narrow, so it needn't be nearer the real one than the gap without."], "caution": "Some of these results are doubtful; see the notes after them.", "structure": {"cell": {"a": 6.688, "c": 6.681}, "sites": [["Bi", "3a", 0.0505, 0.4328, 0], ["H", "3a", 0.5681, 0.2388, 1.0093], ["B", "3a", 0.1105, 0.103, 0.402], ["B", "3a", 0.3899, 0, 0.2156], ["O", "3a", 0.0125, 0.0677, 0.9293], ["O", "3a", 0.1335, 0.3353, 0.4081], ["O", "3a", 0.144, 0.5765, 0.6929], ["O", "3a", 0.3405, 0.1487, 0.3438], ["O", "3a", 0.5455, 0.3968, 0.7694]], "relaxed_in": "r²SCAN", "starting_structure": "a calculated one from the Materials Cloud three-dimensional crystals database, as copied in the data set Massive Atomic Diversity"}, "values": {"gap_slope_with_pressure_meV_per_GPa": null, "gap_slope_with_log_volume_eV": null, "least_direct_gap_slope_with_log_volume_eV": -2.68, "hydrostatic_bulk_modulus_GPa": 99.9}, "ground_state": {"method": "r²SCAN", "program": "dft", "energy_above_hull_meV_per_atom": 5, "band_gap_eV": 4.15, "band_gap_with_spin_orbit_eV": 3.33, "magnetic_order": "none"}, "notes_on_the_results": {"notes": ["With 2% less and more volume (steps of 0.02 in ln V), and the shape and atoms relaxed, the pressure changes by +2.20 and −1.80 GPa, which is a bulk modulus of 99.9 GPa. Each 1% of volume changes a by 0.30% and c by 0.41%.", "The r²SCAN gap changes by +41 meV when squeezed and by −25 meV when stretched. Those make no single slope. The squeezed side alone gives a dE/d ln V of −2.05 eV and the stretched side −1.24, and neither counts as a result.", "The least direct gap changes by +56 meV when squeezed and by −51 meV when stretched, so its dE/d ln V is −2.68 eV and its dE/dP is 26.8 meV per GPa.", "The remaining notes are on the crystal's structure and ground state.", "Without spin–orbit coupling, a wide gap in r²SCAN of an oxide of Bi is typically within about 10% of the measured edge of absorption."]}, "run_times": {"this_property": ["r²SCAN relaxation in a fixed cell, 5 runs (27 atoms, 150 k-points): from 23 s (5 steps) to 52 s (7 steps) on 16 vCPUs (AMD EPYC), summing to 2.9 min.", "r²SCAN single point with band energies, 3 runs (27 atoms, 4×4×4 k-mesh, bands at 39 k-points): 12 to 13 s each on 16 vCPUs (AMD EPYC), summing to 38 s.", "Together these used 56 vCPU-minutes."]}}